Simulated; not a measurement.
{"formula": "Sc5SiSe4", "space_group": "I4/m", "property": "surface energy and work function", "of": {"face": "(1 1 0)", "termination": "Se, with Sc at 0.12 Å and Se at 1.19 Å beneath it as cut"}, "method": {"name": "r²SCAN on a slab", "program": "dft", "known_error": "In our r²SCAN tests, work functions were 0.2 eV too low on average and up to 0.7 (37 faces of 16 crystals), and five elements' mean surface energies within 21% of measurement; compounds' are untested."}, "notes": ["The surface stress is rough: in our test on one face of a metal, it went from 0.8 to 1.9 N/m with the mesh and the thickness.", "The cut breaks 18.0 Sc–Se (2.73 to 2.85 Å) bonds per nm², for the two new faces together.", "The slab is bare and stoichiometric. A learned potential (PET-OMat) chose its cut and starting positions, from which r²SCAN relaxed it. A reconstruction may have been missed, and no other thickness was tried."], "values": {"surface_energy_J_per_m2": 0.73, "work_function_eV": 2.94, "tensile_surface_stress_averaged_over_directions_N_per_m": 1.1, "outer_atoms_move_out_from_slab_middle_A": {"Se": 0.11}}, "structure": {"cell": {"a": 8.669, "c": 5.45}, "sites": [["Sc", "2a", 0, 0, 0], ["Sc", "8h", 0.2149, 0.4056, 0], ["Si", "2b", 0, 0, 0.5], ["Se", "8h", 0.0971, 0.6974, 0]], "relaxed_in": "r²SCAN", "starting_structure": "a calculated one from the Alexandria database", "slab": {"atoms": 30, "thickness_A": 18.4, "surface_cell": {"a": 5.45, "b": 6.71, "gamma": 66.0}}}, "ground_state": {"method": "r²SCAN", "program": "dft", "energy_above_hull_meV_per_atom": 4, "magnetic_order": "none"}, "run_times": {"this_property": ["The learned potential PET-OMat, first guess at the structure, which DFT may not use (10 atoms): 9 s on 4 vCPUs (AMD EPYC).", "The learned potential PET-OMat, screening and relaxations of candidate slabs, 3 runs (at most 112 atoms): from 47 s (1 face) to 3.7 min (14 faces) on 16 vCPUs (AMD EPYC), summing to 5.5 min.", "r²SCAN relaxation in a fixed cell (40 atoms, 25 k-points, cell with vacuum, 4 steps): 2.0 min on 4 vCPUs (Intel Xeon Platinum 8488C).", "r²SCAN relaxation in a fixed cell, 3 runs (cell with vacuum): from 41 s (30 atoms, 35 k-points, 5 steps) to 1.9 min (60 atoms, 21 k-points, 5 steps) on 16 vCPUs, summing to 3.4 min.", "r²SCAN single point, 4 runs: from 2.2 min (10 atoms, 1,100 k-points) to 3.9 min (10 atoms, 1,176 k-points) on 4 vCPUs, summing to 13 min.", "r²SCAN single point, 4 runs: from 35 s (10 atoms, 1,050 k-points) to 2.0 min (60 atoms, 40 k-points, cell with vacuum) on 16 vCPUs (AMD EPYC), summing to 4.3 min.", "Together these used 4.5 vCPU-hours.", "These runs were for 4 cuts of its faces together."]}}